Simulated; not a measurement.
{"series": "Substitutional Cu at the 90° Shockley partial (double period) in diamond-cubic elements", "what_changes": "the host", "about": "These values are gathered from the members' own records, and the series may have further members that aren't given here. A pair of members is compared in the methods that have both. The methods disagree on it if two put it in opposite orders, each by more than any stated margin, and it's otherwise too close to tell if one is within that margin. Signs are counted likewise. A percentage is null where the mean size is within the margin. Agreement between methods doesn't show that they're right.", "quantities": [{"quantity": "the binding energy at the best place found, with the Fermi level at mid-gap unless a note says otherwise, in eV (positive for attraction)", "methods_and_checks": ["Plane-wave PAW DFT, on periodic arrays of dislocations 1 to 4 nm apart. r²SCAN relaxed the structures, and the other methods are single points. This kind of calculation missed its small check against measurements. In Si, r²SCAN binds neutral O 44% and neutral B 90% more strongly than measured, and neutral Au 53% more weakly, though measurements average over sites. A weaker check of sites, mostly against images of nitride alloys, passed with 9 of 10: in eight cases in GaN, AlN and diamond (four from one experiment) r²SCAN puts the solute on the observed side of the core, as its size alone would, and in GaN it picks the dislocation that gathers more Al, but not the one that gathers more Mg. Binding energies in other hosts, and the charge levels, are unchecked."], "members": [{"member": "Si", "note": "Its charge is −1 at the core and −1 in the perfect crystal.", "r²SCAN": 1.37, "HSE06": 1.51, "dielectric-dependent r²SCAN hybrid": 1.45}, {"member": "Ge", "note": "Its charge is −1 at the core and −2 in the perfect crystal. Its record lists doubts.", "r²SCAN": 1.12, "HSE06": 1.24, "dielectric-dependent r²SCAN hybrid": 1.16}], "agreement": {"margin": 0.03, "all methods": {"on_each_member's_sign": {"agree": 2, "disagree": 0}, "on_each_pair's_order": {"agree": 1, "disagree": 0}}, "HSE06 against r²SCAN": {"on_each_member's_sign": {"agree": 2, "disagree": 0}, "on_each_pair's_order": {"agree": 1, "disagree": 0}, "mean_difference": 0.13, "mean_absolute_difference_as_percent_of_the_mean_size": 10.4, "mean_absolute_difference_in_changes_between_members_as_percent_of_their_mean_size": 8.0}, "dielectric-dependent r²SCAN hybrid against r²SCAN": {"on_each_member's_sign": {"agree": 2, "disagree": 0}, "on_each_pair's_order": {"agree": 1, "disagree": 0}, "mean_difference": 0.06, "mean_absolute_difference_as_percent_of_the_mean_size": 4.8, "mean_absolute_difference_in_changes_between_members_as_percent_of_their_mean_size": 16.0}}}]}